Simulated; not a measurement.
{"formula": "MgSc2Se4", "space_group": "I-42d", "property": "band gap under pressure", "method": {"name": "r²SCAN, from cells of slightly less and more volume with the shape and atoms relaxed, at 0 K", "program": "dft", "known_error": "In our tests of r²SCAN on nine mostly stiff crystals without moments, the gap's dE/d ln V was on average 1.0 eV from the measured one and its dE/dP 7 meV per GPa, though a soft crystal's error per GPa can be many times that."}, "notes": ["The remaining notes are on the crystal's structure and ground state.", "The gap in r²SCAN is typically 20 to 30% too narrow, by our tests."], "caution": "Some of these results are doubtful; see the notes after them.", "structure": {"cell": {"a": 9.193, "c": 7.863}, "sites": [["Mg", "4a", 0, 0, 0], ["Sc", "8d", 0.2649, 0.25, 0.125], ["Se", "16e", 0.0491, 0.2388, 0.3632]], "relaxed_in": "r²SCAN", "starting_structure": "a calculated one from the Alexandria database"}, "values": {"gap_slope_with_pressure_meV_per_GPa": -13.3, "gap_slope_with_log_volume_eV": 0.71, "least_direct_gap_slope_with_log_volume_eV": null, "hydrostatic_bulk_modulus_GPa": 53.8}, "ground_state": {"method": "r²SCAN", "program": "dft", "energy_above_hull_meV_per_atom": 72, "band_gap_eV": 1.35, "magnetic_order": "none"}, "notes_on_the_results": {"notes": ["With 2% less and more volume (steps of 0.02 in ln V), and the shape and atoms relaxed, the pressure changes by +1.11 and −1.04 GPa, which is a bulk modulus of 53.8 GPa. Each 1% of volume changes a by 0.36% and c by 0.28%.", "The r²SCAN gap changes by −18 meV when squeezed and by +11 meV when stretched, so dE/d ln V is 0.71 eV and dE/dP is −13.3 meV per GPa. The two sides differ, so that slope is rough.", "The least direct gap changes by +4 meV when squeezed and by +4 meV when stretched. Those make no single slope. The squeezed side alone gives a dE/d ln V of −0.20 eV and the stretched side 0.21, and neither counts as a result.", "A small strain leads to a lower energy, so the structure may be unstable, and these results are for it with its symmetry kept.", "A slope of under 1 eV in the volume is within the method's error, so even its sign is unsure.", "The remaining notes are on the crystal's structure and ground state.", "The crystal lies 72 meV per atom above another structure of this formula, one from the Materials Project in space group Fd-3m."]}, "run_times": {"this_property": ["r²SCAN relaxation in a fixed cell, 5 runs (14 atoms, 5×5×5 k-mesh): from 17 s (3 steps) to 30 s (4 steps) on 16 vCPUs (Intel Xeon), summing to 1.8 min.", "r²SCAN single point with band energies, 3 runs (14 atoms, 3×3×3 k-mesh): from 20 s (bands at 15 k-points) to 29 s (bands at 14 k-points) on 4 vCPUs (Intel Xeon), summing to 69 s.", "Together these used 33 vCPU-minutes."]}}